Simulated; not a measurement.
{"formula": "NiSe", "space_group": "P6_3/mmc", "property": "quasiparticle band gap", "method": {"name": "G₀W₀ from HSE06, without phonons or spin–orbit coupling, but for the values that name the coupling", "program": "VASP 6.6.1", "known_error": "In our tests on 15 magnetic insulators of 3d metals, G₀W₀ from HSE06 was within 0.45 eV of the measured gap, mostly an optical one, in five of divalent manganese, and 0.8 to 1.8 eV too wide in the others, but in one more, which r²SCAN leaves nearly without a gap, it was 1.1 eV too narrow."}, "notes": ["HSE06 can open a false gap in a magnetic chalcogenide, pnictide or intermetallic compound of V, Cr, Fe, Co or Ni that is really a metal, or make a real gap far too wide: in one of our tests three times the measured one.", "VASP gives the quasiparticle levels, in the ground state's magnetic order, and our own scripts extrapolate them in k-points and basis and interpolate them between k-points.", "Coordinates of k are in the reciprocal axes of the conventional cell.", "The remaining notes are on the crystal's structure and ground state.", "r²SCAN's large moments can open a gap in a chalcogenide or pnictide of Fe, Co or Ni that is really a metal, as FeSe is, though a real gap may also be over twice as wide.", "r²SCAN can choose the wrong magnetic order, or give one to a crystal that really has none."], "structure": {"cell": {"a": 3.681, "c": 5.502}, "sites": [["Ni", "2a", 0, 0, 0], ["Se", "2c", "1/3", "2/3", 0.25]], "relaxed_in": "r²SCAN", "starting_structure": "a measured one from the Crystallography Open Database"}, "values": {"band_gap_eV": 1.3, "gap_type": "indirect", "valence_top_at": "near k = (0.07, 0.07, 0)", "conduction_bottom_at": "near k = (0.25, 0, 0.39)", "least_direct_gap_eV": 1.78, "least_direct_gap_at": "near k = (0.23, 0, 0.22)", "numerical_error_eV": 0.15, "band_gap_with_spin_orbit_eV": 1.33, "band_gap_in_HSE06_eV": 1.11, "quasiparticle_weight_at_valence_top": 0.79, "quasiparticle_weight_at_conduction_bottom": 0.69}, "ground_state": {"method": "r²SCAN", "program": "our DFT code", "energy_above_hull_meV_per_atom": 0, "band_gap_eV": 0.21, "magnetic_order": "antiferromagnetic"}, "notes_on_the_results": {"notes": ["By their charge within the atoms' spheres, at the nearest k-points that were calculated, the states at the top are 67% Se p, and those at the bottom 72% Ni d. In these runs HSE06's own gap is 1.11 eV. The electrons' permittivity ε∞, in the RPA on HSE06's orbitals, is 10.3 on the finest mesh. The quasiparticles' weights Z are 0.79 at the top and 0.69 at the bottom.", "Convergence: meshes of 18 and 32 k-points, with the screening and the empty bands cut off at 100 eV, put the two edge states 1.84 eV apart. Extrapolating the mesh changes that by +0.01 eV, and extrapolating the basis by −0.55 eV. These steps are numerical, and only their sum is G₀W₀'s gap. The basis's effect was found by G₀W₀ from r²SCAN+U on a coarse mesh, with cutoffs of up to 400 eV, and carried to these states by a fit on their orbitals. The gap's numerical error is about ±0.15 eV, mostly from the basis.", "With spin–orbit coupling and the spins along c, the gap is 1.33 eV. The shifts are those of like states in self-consistent r²SCAN+U, at the edges' k-points and others near them in energy. That run has a U of 4 eV, starts from the collinear filling of the d orbitals, and tries no other."]}, "run_times": {"this_property": ["Our DFT code, r²SCAN single point with band energies (4 atoms, 700 k-points, bands at 8 k-points, spin-polarised): 10 s on 4 vCPUs (AMD EPYC).", "Our DFT code, HSE06 single point with band energies (4 atoms, 144 k-points, bands at 5 k-points, spin-polarised): 14 s on 16 vCPUs (AMD EPYC)."]}}